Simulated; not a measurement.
{"formula": "C19H16O", "space_group": "Cc", "property": "orbital make-up of the electronic states", "method": {"name": "r²SCAN+rVV10, with Löwdin's projections of the states", "program": "our DFT code", "known_error": "In our tests on 61 crystals, our DFT code and VASP agreed within 0.05 eV on a centre and 1 point on a share nine times in ten, but another choice of orbitals often changes a share by 10 to 60% of itself, and typically moves a centre by 0.1 eV, or by 0.3 for an early metal's d and 0.7 for a metal's p."}, "notes": ["Our DFT code projects the states on free atoms' orbitals, made orthogonal by Löwdin's method, and our own script averages over energy, so counts and shares are approximate.", "A shell's centre is the mean energy of the middle 80% of its filled states, over all its element's atoms, and its marks are the means around their 10% and 90% points. Its count includes its share of the bonds, so a formally empty shell has one too.", "What a shell has below the lowest energy that is counted, as in the 2s bands of N, O and F, is left out, so its count can be short.", "Energies are from the valence-band top, and states are counted down to −12 eV. A shell may have gaps between its marks, so its centre is a mean and needn't be a level. Weight in a distant band can pull a mark far out, and the centre too.", "The shares of the highest filled and the lowest empty state are means over any states that are degenerate with them. Those within 0.3 eV can differ, since a flatter band nearby can outweigh that state.", "The rest of the states lies in shells that aren't named, such as most elements' outer s, or in no orbital, as between the atoms.", "The remaining notes are on the crystal's structure and ground state.", "In a crystal of molecules, the gap in r²SCAN+rVV10 was typically 35 to 45% narrower than by G₀W₀ in our tests."], "structure": {"cell": {"a": 26.616, "b": 7.493, "c": 6.959, "beta": 103.32}, "sites": [["C", "4a", 0, 0.0735, 0], ["C", "4a", 0.0125, 0.2657, 0.5202], ["C", "4a", 0.0676, 0.2517, 0.5027], ["C", "4a", 0.0831, 0.3379, 0.3481], ["C", "4a", 0.1045, 0.1585, 0.6418], ["C", "4a", 0.1343, 0.3325, 0.3326], ["C", "4a", 0.1555, 0.1516, 0.6256], ["C", "4a", 0.1707, 0.239, 0.4717], ["C", "4a", 0.2454, 0.2029, 0.0815], ["C", "4a", 0.2588, 0.3467, 0.9766], ["C", "4a", 0.2826, 0.0757, 0.1611], ["C", "4a", 0.309, 0.3663, 0.9549], ["C", "4a", 0.3326, 0.0931, 0.1368], ["C", "4a", 0.3471, 0.2403, 0.0364], ["C", "4a", 0.4009, 0.2534, 0.0254], ["C", "4a", 0.4102, 0.4057, 0.5013], ["C", "4a", 0.4278, 0.4035, 0.0096], ["C", "4a", 0.4589, 0.2999, 0.5018], ["C", "4a", 0.4825, 0.4037, 0.0077], ["H", "4a", 0.011, 0.3279, 0.662], ["H", "4a", 0.039, 0.1131, -0.0006], ["H", "4a", 0.0545, 0.409, 0.2383], ["H", "4a", 0.0935, 0.0902, 0.7636], ["H", "4a", 0.1453, 0.4021, 0.2116], ["H", "4a", 0.1835, 0.0792, 0.7355], ["H", "4a", 0.2107, 0.2338, 0.4612], ["H", "4a", 0.2061, 0.1883, 0.0969], ["H", "4a", 0.2296, 0.4432, 0.9096], ["H", "4a", 0.2726, -0.038, 0.2412], ["H", "4a", 0.318, 0.4775, 0.8696], ["H", "4a", 0.3617, -0.0059, 0.1982], ["H", "4a", 0.3816, 0.3718, 0.3668], ["H", "4a", 0.3936, 0.3672, 0.6252], ["H", "4a", 0.4217, 0.1272, 0.0424], ["H", "4a", 0.4916, 0.1408, 0.9099], ["O", "4a", 0.4619, 0.1368, 0.5042]], "relaxed_in": "r²SCAN+rVV10", "starting_structure": "a measured one from the Crystallography Open Database"}, "values": {"filled_shells": {"C 2p": {"electrons_per_atom": 2.8, "centre_eV": -4.53, "lower_mark_eV": -8.9, "upper_mark_eV": -0.9}, "H 1s": {"electrons_per_atom": 0.7, "centre_eV": -5.44, "lower_mark_eV": -9.2, "upper_mark_eV": -2.7}, "O 2p": {"electrons_per_atom": 4.6, "centre_eV": -3.1, "lower_mark_eV": -6.5, "upper_mark_eV": -0.2}}, "shares_within_0.3_eV_of_the_valence_band_top_percent": {"C 2p": 70, "O 2p": 27, "H 1s": 1, "the rest": 2}, "shares_within_0.3_eV_of_the_conduction_band_bottom_percent": {"C 2p": 83, "O 2p": 10, "H 1s": 4, "the rest": 3}, "shares_of_the_highest_filled_state_percent": {"C 2p": 82, "O 2p": 17, "H 1s": 1, "the rest": 1}, "shares_of_the_lowest_empty_state_percent": {"C 2p": 81, "O 2p": 10, "H 1s": 5, "the rest": 3}}, "ground_state": {"method": "r²SCAN+rVV10", "program": "our DFT code", "energy_above_hull_meV_per_atom": 174, "magnetic_order": "none"}, "notes_on_the_results": {"notes": ["The remaining notes are on the crystal's structure and ground state.", "Its volume ends 7% smaller than in the measured structure from which it began. The calculation leaves out thermal and zero-point expansion."]}, "run_times": {"this_property": ["Our DFT code, r²SCAN+rVV10 single point with density of states (72 atoms, 4×4×4 k-mesh, 8×8×8 k-mesh for the density of states): 5.6 min on 16 vCPUs (AMD EPYC)."]}}